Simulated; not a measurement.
{"formula": "NbFeSb", "space_group": "F-43m", "property": "the elastic constants, and the bulk, shear and Young's moduli", "method": {"name": "small strains, starting from the crystal as relaxed in LAK", "program": "VASP 6.6.1", "run_in": "LAK", "as_run": ["VASP strained the relaxed crystal, in LAK."], "in_general": "The cell is strained slightly along each independent direction, its atoms are relaxed, and the elastic constants are read from the stresses, in the ground state's own method and magnetic order. The moduli are Hill's means for a dense polycrystal at 0 K. They say how a perfect crystal gives at first, and nothing of when it yields or breaks. Our DFT code, VASP or ABINIT gives the forces and stresses, and our own scripts fit the constants to them. Outside our DFT code they also relax the atoms, and they correct VASP's stress for its cutoff."}, "notes": ["VASP strained the relaxed crystal, in LAK."], "values": {"bulk_modulus_in_GPa": 166, "shear_modulus_in_GPa": 88, "Young's_modulus_in_GPa": 225}, "structure": {"cell": {"a": 6.002}, "sites": [["Nb", "4a", 0, 0, 0], ["Fe", "4c", 0.25, 0.25, 0.25], ["Sb", "4b", 0.5, 0.5, 0.5]], "relaxed_in": "LAK", "starting_structure": "a calculated one from the Materials Project"}, "notes_on_the_results": {"notes": ["Elastic constants in GPa (atoms relaxed under strains of about 1%): C₁₁ = 328, C₁₂ = 84.5, C₄₄ = 71.0.", "A polycrystal, by Hill's mean: bulk modulus 166 GPa, shear modulus 88.2 GPa, Young's modulus 225 GPa, Poisson's ratio 0.27."]}, "run_times": {"this_calculation": ["The learned potential PET-OMat, finite-difference Hessian to precondition DFT's relaxation, 2 runs (3 atoms): 10 to 11 s each on 4 vCPUs (AMD EPYC).", "VASP, LAK relaxation in a fixed cell for the elastic constants, 2 runs (3 atoms, 7×7×7 k-mesh, 3 steps): 4.9 min each on 4 vCPUs (AMD EPYC).", "Together these used 41 vCPU-minutes."]}}